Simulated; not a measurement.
{"fragment": "CHCCHCC", "formula": "C5H2", "covered_by": "O*, 6 in the cell, or 6.6 a nm²", "face": "CoAl(110)", "about": "Part of a network of reactions for the thermal atomic layer deposition of CoAl on itself. The slab was cut from the crystal at rev-vdW-DF2's lattice (a = 2.839 Å), and is 6.2 Å thick, with its lowest 50% of atoms held and Al and Co outermost. It's the face that NiAl and RhAl have lowest in rev-vdW-DF2, and its surface energy is 5% above that of CoAl's own lowest, (210), at the middle of the film's range of chemical potentials. In rev-vdW-DF2's tests of this slab with Cl, CO and an adatom, a finer k-mesh than the energies' moved an energy of adsorption by up to 0.02 eV (0.8%), a wider cell (where the site was the same) by 0.006 eV (0.3%), and more held layers by 0.04 eV (1.9%), where the percentages are of those energies' mean size. The clean slab has no moment in rev-vdW-DF2, but r²SCAN+rVV10 has a magnetic state that is 41 meV an atom lower, which isn't used.", "method": "Plane-wave PAW DFT in our DFT code. rev-vdW-DF2 made the structures and vibrations, from starts that learned potentials proposed, and r²SCAN+rVV10, optB88-vdW and RPBE are single points on those structures. optB88-vdW is close kin to rev-vdW-DF2, so their agreement shows little. RPBE has no dispersion, so it binds large fragments too weakly, to the slab and to each other. A star marks what is adsorbed. Energies are electronic, with no zero-point energy unless they say so. PET-MAD ran with D3 dispersion. The slab is Al32Co32, with its lowest 32 atoms held, in a cell of 0.91 nm² by 22.5 Å, with a dipole correction. Its k-mesh is 2×2 shifted for structures and 3×3 shifted for energies, which are extrapolated from a Gaussian smearing of 0.2 eV. Each energy had a search for lower electronic states. rev-vdW-DF2's also tested for a magnet, and the other methods have spin only where it found one. In a bond or a structure the slab's atoms are marked (s) and the layer's (l), and z is from the slab's highest atom under the layer alone. Atoms count as bonded within 1.22 times the sum of their covalent radii plus 0.1 Å, and hollows of different stacking aren't told apart. Wavenumbers are with the slab held still, so by the reduced mass the stretch of a bond to one of its atoms is too low, by up to about half where that atom is much the lighter. The layer is held still too, so the stretch of a heavy atom's bond to one of its light atoms can be several times too low. The layer's copies are spectators, and whatever the equation names is added to them. Every structure has that same count, which stay whole on the slab but are arranged anew, and its energy is taken against the layer alone, as its own search arranged it, which needn't be the lowest way. What is added can squeeze the spectators into the rest of a small cell, which can cost more than on a wide face at this coverage. Only a metal atom that is added, bare or in a complex, may bond to spectators, and not if one of its ligands is their like. Any other bond to one counts as another species, and so as another step. Whether such a layer would form, or last at a process's temperature, isn't tested here.", "the_layer_alone_in_rev-vdW-DF2": {"copies_by_their_bonds": {"O to 2 Al and 1 Co": 6}}, "known_errors": ["Against 9 binding energies of H, O and small molecules on Ru, Rh and Ir, derived from measurements, the mean absolute error was 0.33 eV (29% of the mean size) in rev-vdW-DF2, 0.49 (43%) in r²SCAN+rVV10, 0.33 (29%) in optB88-vdW and 0.29 (25%) in RPBE. In rev-vdW-DF2, all of them were too strong. RPBE's error is mostly that of NH₃ and two alkanes, which it binds too weakly or not at all. In rev-vdW-DF2, 7 differences between them of over 0.2 eV (0.61 on average) were 25% off, and 100% had the right sign. So rev-vdW-DF2 missed our pass mark (0.2 eV and 25%, with differences under 50% off and 85% right in sign). Trends between faces are barely tested. No measured case had a halogen, a precursor or a large ligand, or was on Mo or a compound.", "That check is of clean faces. Among spectators only two values were checked, water's binding among O on Ru and CO's barrier to burning among O on Rh (with 0.44 of a layer, against the measured 0.5), and the mean absolute error was 0.18 eV (20% of the mean size) in rev-vdW-DF2, 0.33 (37%) in r²SCAN+rVV10, 0.18 (21%) in optB88-vdW and 0.27 (30%) in RPBE. These are too few for a pass.", "A lower arrangement may exist. A fragment that is no step's reactant has seldom had such a start.", "Of 161 random states and tops on covered faces, a search twice as long from another seed found one lower by over 0.1 eV for 29 (18%), by 1.12 eV at most, and only a higher one for 25. It found one for 1 of the 2 that had none.", "In 14 random cases with no spin in the narrower cells, VASP's r²SCAN+rVV10 gave the saddles' heights over their two ends within 0.008 eV of this program's on average (1.0% of their mean size), and 0.04 eV at worst."], "search": "The learned potential PET-MAD relaxed 72 starts, and then 32 changes to the lowest. Some were set aside, as it bonded to a spectator (3 starts); it broke up (1 start). Another learned potential relaxed the lowest again. DFT relaxed 5 of the proposed structures.", "reaction": "5 CH4(g) → CHCCHCC* + 9 H2(g)", "its_energy_eV": {"covered": {"rev-vdW-DF2": 6.88, "r²SCAN+rVV10": 7.19, "optB88-vdW": 7.0, "RPBE": 8.65, "range": "1.77 eV, 24% of their mean size (0.31 eV without RPBE)", "signs": "agree"}, "clean": {"rev-vdW-DF2": 5.97, "r²SCAN+rVV10": 6.44, "optB88-vdW": 6.1, "RPBE": 7.58}}, "rise_from_the_clean_face_eV": {"rev-vdW-DF2": 0.91, "r²SCAN+rVV10": 0.76, "optB88-vdW": 0.9, "RPBE": 1.07, "range": "0.31 eV, 34% of their mean size (0.15 eV without RPBE)", "signs": "agree"}, "in_rev-vdW-DF2": {"bonded": "C to 2 Al and 2 Co; C to 1 Al and 1 Co (×2); C to 1 Al and 2 Co", "bonded_on_the_clean_face": "C to 1 Al and 2 Co (×2); C to 1 Al and 1 Co (×2); C to 1 Al", "bonds_to_the_slab_Å": {"C1–Co(s)": [1.86, 1.98], "C1–Al(s)": [2.04, 2.54], "C2–Co(s)": [1.94], "C2–Al(s)": [2.28], "C5–Co(s)": [1.89], "C5–Al(s)": [2.21], "C6–Co(s)": [2.01, 2.09], "C6–Al(s)": [2.1]}, "own_bonds_Å": {"C1–C2": 1.36, "C2–C3": 1.41, "C3–H4": 1.1, "C3–C5": 1.4, "C5–C6": 1.39, "C6–H7": 1.1}, "bader_charge_e": -2.17, "bader_charges_e": {"C1": -0.8, "C2": -0.43, "C3": 0.01, "H4": 0.08, "C5": -0.5, "C6": -0.64, "H7": 0.1}, "work_function_eV": {"the_layer_alone": 5.72, "with_it": 5.39}, "wavenumbers_cm-1": "177 265 298 343 350 357 394 444 508 538 629 703 808 1031 1077 1101 1252 1418 1497 2941 3030", "moment_of_the_cell_μB": {"the_layer_alone": 0.0, "with_it": 0}, "sum_of_the_atoms_moments_without_their_signs_μB": {"about": "Some moments are opposed, so a change in the cell's moment may be one of their order.", "the_layer_alone": 4.4, "with_it": 0.0}, "to_the_nearest_spectators_Å": ["C6–O(l) 2.87", "C6–O(l) 2.91", "C1–O(l) 3.01"], "structure_Å": "C1 0.00 0.00 0.80; C2 -0.28 1.28 1.17; C3 -1.38 1.81 1.87; H4 -1.72 1.30 2.78; C5 -2.28 2.55 1.10; C6 -3.67 2.64 1.04; H7 -4.25 2.94 1.93; Al(s) 1.63 -1.06 0.18; Al(s) -1.71 1.26 -0.60; Co(s) -0.85 -0.95 -0.56; Co(s) 0.66 1.32 -0.52; Co(s) -2.57 3.51 -0.51; Al(s) -5.11 3.71 -0.04; Co(s) -4.06 1.44 -0.52; O(l) -6.51 2.92 0.77; O(l) -4.77 5.31 0.75; O(l) 1.34 -2.70 0.83"}, "notes_on_the_results": {"doubts": ["The layer alone has a moment, but r²SCAN+rVV10 would make the whole slab a magnet. So that method ran without spin, and its energy includes rev-vdW-DF2's change with spin, of -0.03 eV."]}, "run_times": ["a search for a fragment's layers with the learned potential PET-MAD (80 atoms): 2,320 s on 16 vCPUs (AMD EPYC).", "anneals by molecular dynamics, and relaxations with a learned potential, and not DFT (70 atoms): 84 s on one shared H100.", "relaxations with a learned potential, and not DFT, 2 runs (70 to 77 atoms): 1 to 2 s each on one shared H100.", "rev-vdW-DF2 relaxation of a slab in our DFT code, 10 runs (70 to 77 atoms): 44 to 197 s each on 16 vCPUs (AMD EPYC, Intel Xeon).", "rev-vdW-DF2 single point on a slab in our DFT code, with a search for lower electronic states, 4 runs (70 to 77 atoms): 15 to 1,040 s each on 16 vCPUs (AMD EPYC, Intel Xeon).", "a search for a fragment's poses with the learned potential PET-MAD (71 atoms): 473 s on 16 vCPUs (AMD EPYC).", "a search for a fragment's poses among spectators with the learned potential PET-MAD (77 atoms): 293 s on 16 vCPUs (AMD EPYC).", "r²SCAN+rVV10 single point on a slab in our DFT code, with a search for lower electronic states, 2 runs (70 to 77 atoms): 109 to 135 s each on 16 vCPUs (AMD EPYC, Intel Xeon).", "optB88-vdW single point on a slab in our DFT code, with a search for lower electronic states, 2 runs (70 to 77 atoms): 61 to 260 s each on 16 vCPUs (AMD EPYC).", "RPBE single point on a slab in our DFT code, with a search for lower electronic states, 2 runs (70 to 77 atoms): 84 to 266 s each on 16 vCPUs (AMD EPYC, Intel Xeon).", "rev-vdW-DF2 force constants of an adsorbate by finite differences in our DFT code, 2 runs (77 atoms): 196 to 210 s each on 16 vCPUs (AMD EPYC, Intel Xeon)."]}